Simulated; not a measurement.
{"formula": "SrFe2(PO4)2", "space_group": "P2_1/c", "property": "orbital make-up of the electronic states", "method": {"name": "r²SCAN+U (U = 2.5 eV on Fe), with Löwdin's projections of the states", "program": "our DFT code", "known_error": "In our tests on eleven compounds of Cr to Ni, VASP's U, which acts on other orbitals than our DFT code's, gave the d states 1 to 9 points more of the valence edge, in one made the lowest empty state another band's, and moved the d states' centre up by up to 0.4 eV and the anion's p down by up to 0.6 in the five where those were compared, while another choice of orbitals often changes a share by 10 to 60% of itself."}, "notes": ["Our DFT code projects the states on free atoms' orbitals, made orthogonal by Löwdin's method, and our own script averages over energy, so counts and shares are approximate.", "A shell's centre is the mean energy of the middle 80% of its filled states, over all its element's atoms, and its marks are the means around their 10% and 90% points. Its count includes its share of the bonds, so a formally empty shell has one too.", "What a shell has below the lowest energy that is counted, as in the 2s bands of N, O and F, is left out, so its count can be short.", "Energies are from the valence-band top, and states are counted down to −12 eV. A shell may have gaps between its marks, so its centre is a mean and needn't be a level. Weight in a distant band can pull a mark far out, and the centre too.", "The U lowers the filled states of the shell that it acts on and raises the empty ones, so these figures depend on its size.", "The shares of the highest filled and the lowest empty state are means over any states that are degenerate with them. Those within 0.3 eV can differ, since a flatter band nearby can outweigh that state.", "The rest of the states lies in shells that aren't named, such as most elements' outer s, or in no orbital, as between the atoms. Most metals' empty p shells aren't projected on, so their neighbours' counts and shares take in part of that weight.", "The empty d shell of Sr is projected on for the shares, and not for the counts.", "The d shell of Sr is wide enough to take in part of the neighbours' states, so its weight in the filled states can be too high.", "The remaining notes are on the crystal's structure and ground state.", "In our tests on oxides, the gap in r²SCAN with a U missed measured ones by 0.5 eV on average, and was about as often too wide as too narrow.", "r²SCAN+U can choose the wrong magnetic order, or give one to a crystal that really has none."], "caution": "The crystal's structure or ground state is in some doubt; see the notes after the results.", "values": {"filled_shells": {"Fe 3d": {"electrons_per_atom": 6.2, "centre_eV": -3.31, "lower_mark_eV": -6.0, "upper_mark_eV": -0.4}, "P 3p": {"electrons_per_atom": 1.0, "centre_eV": -6.47, "lower_mark_eV": -7.4, "upper_mark_eV": -4.0}, "O 2p": {"electrons_per_atom": 5.1, "centre_eV": -4.24, "lower_mark_eV": -7.5, "upper_mark_eV": -1.9}}, "shares_within_0.3_eV_of_the_valence_band_top_percent": {"Fe 3d": 92, "O 2p": 7, "the rest": 1}, "shares_within_0.3_eV_of_the_conduction_band_bottom_percent": {"Fe 3d": 90, "O 2p": 4, "P 3p": 1, "the rest": 5}, "shares_of_the_highest_filled_state_percent": {"Fe 3d": 91, "O 2p": 8, "the rest": 1}, "shares_of_the_lowest_empty_state_percent": {"Fe 3d": 91, "O 2p": 3, "P 3p": 1, "Sr 4d": 1, "the rest": 4}}, "structure": {"cell": {"a": 9.387, "b": 6.874, "c": 10.552, "beta": 109.57}, "sites": [["Sr", "4e", 0.1963, 0.1207, 0.4836], ["Fe", "4e", 0.2145, 0.6061, 0.665], ["Fe", "4e", 0.4187, 0.651, 0.3826], ["P", "4e", 0.0758, 0.6463, 0.3782], ["P", "4e", 0.4648, 0.1709, 0.3295], ["O", "4e", 0.0503, 0.684, 0.9623], ["O", "4e", 0.0722, 0.0826, 0.2274], ["O", "4e", 0.1532, 0.0159, 0.9797], ["O", "4e", 0.1919, 0.6956, 0.3059], ["O", "4e", 0.3634, 0.6536, 0.1412], ["O", "4e", 0.3904, 0.5131, 0.8621], ["O", "4e", 0.3935, 0.2062, 0.1768], ["O", "4e", 0.4347, 0.1584, 0.9142]], "relaxed_in": "r²SCAN+U (U = 2.5 eV on Fe)", "starting_structure": "a calculated one from the Materials Project"}, "ground_state": {"method": "r²SCAN+U", "program": "our DFT code", "energy_above_hull_meV_per_atom": 0, "magnetic_order": "antiferromagnetic"}, "notes_on_the_results": {"notes": ["The remaining notes are on the crystal's structure and ground state.", "The electrons with a U may settle in several states, and this is the lowest that a search found in this cell."]}, "run_times": {"this_property": ["Our DFT code, r²SCAN+U single point with density of states, 2 runs (52 atoms, 36 k-points, 336-point k-mesh for the density of states, spin-polarised): 9.2 to 9.8 min each on 16 vCPUs (AMD EPYC).", "Of these, the runs added for the analysis of the shells (methods run: r²SCAN+U) used 2.6 vCPU-hours.", "Of these, the runs added for the analysis of the band edges (methods run: r²SCAN+U) used 2.4 vCPU-hours.", "A calculation may also rest on runs that weren't added for it."]}}